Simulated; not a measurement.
{"material": "amorphous Ti₆₂Hf₃₈ oxide", "family": "optical oxide films and glasses", "design": {"base": "Ti", "second": "Hf", "second_percent": 38, "third": null, "third_percent": 0, "fourth": null, "fourth_percent": 0}, "nominal_atomic_percent": {"Hf": 12.67, "O": 66.67, "Ti": 20.67}, "method": "One cell of this glass, which learned potentials quenched from the melt and DFT then relaxed. One cell's values scatter about the glass's. Springs kept the hot anions from pairing. So fast a quench leaves more disorder than a real glass has, and the composition may really crystallise or unmix. VASP then calculated the cells in r²SCAN+rVV10 at one k-point, without spin. A cell counts as relaxed if no force is over 0.15 eV/Å. A learned potential proposes how the ions follow a strain or a field, and directions in which it slides are pinned. That can leave one cell's modulus a fifth too high. The moduli are Voigt's averages, an upper bound. Neighbours are counted within 1.32 times the cation's usual distance to its three nearest anions, and their means are over the cations. The mean bond length averages each kind of bond's median. The formation energy is from the elements' crystals and molecules, whose runs had their own cutoff and k-meshes, with no correction. The electrons' responses are plain r²SCAN's. The spectrum is of independent electrons on a finer mesh, with the empty bands raised by HSE06's shift. Tauc's line is fitted where α is 30,000 to 200,000 per cm, and no gap is given where it ends well below the cells' lowest transitions. The index is at 633 nm, from ε∞ in a finite field, with that spectrum's dispersion.", "check_against_measurements": {"summary": "Against measurements on dense films and bulk glasses of oxides and oxynitrides, this method's mean error, and its root-mean-square error in a change, were: density 1% low and 5% (45 cases); Young's modulus 18% low and 21% (29 cases); index 1% high and 3% (34 cases); dielectric constant κ 3% low and 37% (76 cases); Tauc gap 13% low and 23% (31 cases, and 1 with no value). Over amorphous materials of all sorts, they were 1% high and 2% for 50 bond lengths, and 1% high and 13% for 53 coordination numbers. No formation energy or thermal conductivity was compared.", "properties": {"density": {"bar": "met", "least_change_taken_as_resolved": "12%"}, "Young's modulus": {"bar": "missed, with an error in a change of 21% (23% among films), against a bar of 11% and 64% for predicting no change", "least_change_taken_as_resolved": "26%"}, "refractive index": {"bar": "missed, with an error in a change of 4.1% among films, against a bar of 3.5% and 19% for predicting no change", "least_change_taken_as_resolved": "7%"}, "dielectric constant κ": {"bar": "missed, with an error in a change of 37% (45% among films), against a bar of 15% and 90% for predicting no change", "least_change_taken_as_resolved": "57%"}, "Tauc gap": {"bar": "missed, with an error in a change of 23%, against a bar of 9% and 39% for predicting no change", "least_change_taken_as_resolved": "26%"}, "mean bond length": {"bar": "missed, with an error in a change of 2.7% among films, against a bar of 2% and 22% for predicting no change", "least_change_taken_as_resolved": "4%"}, "mean coordination number": {"bar": "missed, with an error in a change of 13% (15% among films), against a bar of 10% and 69% for predicting no change", "least_change_taken_as_resolved": "17%"}}}, "atoms_in_the_cell": {"Hf": 13, "O": 68, "Ti": 21}, "density_g_per_cm3": 6.042, "youngs_modulus_gpa": 119.792, "mean_coordination": 5.735, "mean_bond_length_angstrom": 1.993, "formation_energy_ev_per_atom": -3.463, "bulk_modulus_gpa": 109.122, "shear_modulus_gpa": 45.478, "failures": [], "structure_from_the_learned_potential": {"cubic_cell_side_angstrom": 10.679, "positions_angstrom": {"Hf": [[8.133, 4.762, 2.04], [4.83, 1.032, 4.106], [2.711, 5.511, 9.214], [2.216, 0.501, 7.206], [4.236, 5.956, 5.872], [7.039, 0.871, 6.637], [9.646, 10.018, 7.646], [0.036, 2.488, 9.19], [9.833, 7.238, 9.985], [1.19, 7.018, 3.876], [3.509, 3.109, 2.072], [6.922, 9.382, 10.262], [0.675, 10.263, 0.157]], "O": [[2.457, 9.27, 0.579], [3.724, 2.781, 4.099], [1.779, 3.536, 9.026], [4.229, 4.011, 8.854], [2.099, 8.7, 3.459], [7.141, 0.624, 0.393], [7.632, 8.174, 4.075], [9.792, 0.805, 10.254], [6.573, 2.603, 7.86], [10.62, 1.201, 7.474], [3.738, 1.738, 7.913], [8.884, 1.85, 2.28], [1.668, 3.334, 2.91], [7.393, 3.451, 0.749], [7.756, 10.466, 8.371], [4.344, 7.685, 2.14], [10.523, 9.078, 9.219], [0.536, 7.073, 5.793], [0.061, 3.146, 0.511], [9.377, 10.055, 3.259], [2.659, 5.605, 4.54], [5.955, 9.846, 6.309], [4.957, 9.945, 0.369], [6.804, 5.206, 9.219], [5.472, 8.419, 9.218], [5.398, 2.305, 10.099], [1.678, 6.159, 2.079], [5.359, 1.958, 2.297], [7.25, 8.751, 1.552], [1.591, 0.991, 9.371], [4.466, 6.279, 7.891], [10.075, 8.73, 0.946], [2.692, 4.412, 0.547], [1.027, 9.54, 6.894], [9.384, 5.87, 0.769], [8.417, 2.611, 5.904], [3.335, 9.899, 8.471], [3.328, 0.453, 2.731], [10.039, 4.321, 2.572], [2.294, 7.651, 8.889], [4.531, 4.816, 2.254], [6.916, 0.852, 4.296], [8.811, 0.169, 5.877], [1.702, 5.782, 7.427], [5.348, 1.876, 5.905], [8.727, 5.618, 5.744], [5.858, 4.614, 6.115], [3.898, 6.653, 10.484], [5.249, 7.237, 4.678], [9.981, 7.221, 3.297], [0.44, 4.201, 5.287], [3.355, 1.722, 0.548], [0.725, 0.814, 1.734], [0.824, 5.916, 10.195], [10.367, 1.817, 4.259], [7.88, 7.729, 9.643], [6.867, 6.297, 2.311], [1.696, 2.121, 5.941], [3.256, 7.857, 6.164], [5.017, 9.591, 3.665], [9.146, 8.434, 6.586], [7.386, 4.05, 3.77], [3.427, 4.066, 6.328], [8.61, 2.795, 9.453], [3.494, 10.591, 5.603], [9.841, 6.393, 8.17], [10.278, 3.745, 7.571], [6.761, 7.178, 6.93]], "Ti": [[4.619, 9.091, 5.448], [10.487, 2.583, 6.02], [4.838, 3.146, 7.163], [3.532, 6.068, 1.493], [1.718, 7.818, 7.119], [6.111, 7.744, 2.949], [3.254, 2.516, 9.531], [0.116, 2.337, 2.46], [8.087, 7.413, 5.705], [6.863, 3.461, 9.516], [8.987, 8.514, 2.49], [2.27, 3.685, 4.897], [3.326, 9.411, 2.352], [10.599, 5.487, 6.868], [3.623, 8.765, 9.74], [7.555, 4.18, 5.476], [8.502, 1.804, 0.492], [6.146, 6.792, 8.539], [8.714, 0.812, 4.085], [5.206, 1.077, 0.716], [0.495, 4.947, 1.097]]}}, "structure_relaxed_by_dft": {"cubic_cell_side_angstrom": 10.665, "positions_angstrom": {"Hf": [[8.166, 4.669, 2.073], [4.837, 1.068, 4.104], [2.71, 5.489, 9.223], [2.227, 0.47, 7.057], [4.234, 5.971, 5.886], [7.038, 0.876, 6.631], [9.633, 9.984, 7.617], [10.647, 2.478, 9.168], [9.786, 7.208, 10.001], [1.214, 7.068, 3.896], [3.547, 3.112, 2.073], [6.913, 9.367, 10.24], [0.633, 10.229, 0.148]], "O": [[2.449, 9.305, 0.571], [3.784, 2.838, 4.112], [1.71, 3.574, 9.007], [4.247, 3.869, 8.964], [2.157, 8.737, 3.472], [7.265, 0.483, 0.627], [7.608, 8.139, 4.07], [9.756, 0.792, 10.211], [6.688, 2.828, 7.665], [10.631, 1.181, 7.442], [3.65, 1.742, 7.833], [8.866, 2.008, 2.315], [1.706, 3.301, 2.938], [7.372, 3.433, 0.725], [7.736, 10.482, 8.367], [4.353, 7.7, 2.113], [10.514, 9.029, 9.188], [0.526, 7.055, 5.803], [0.049, 3.153, 0.508], [9.273, 10.112, 3.185], [2.671, 5.626, 4.544], [5.945, 9.826, 6.258], [4.964, 9.964, 0.389], [6.75, 5.22, 9.267], [5.432, 8.425, 9.209], [5.747, 1.956, 9.855], [1.66, 6.22, 2.106], [5.389, 1.994, 2.282], [7.216, 8.634, 1.532], [1.569, 1.033, 9.425], [4.411, 6.189, 7.927], [10.025, 8.727, 0.935], [2.589, 4.446, 0.609], [0.993, 9.506, 6.856], [9.338, 5.854, 0.796], [8.474, 2.516, 5.832], [3.283, 9.921, 8.45], [3.325, 0.54, 2.69], [10.108, 4.365, 2.598], [2.321, 7.64, 8.893], [4.521, 4.832, 2.236], [6.893, 0.913, 4.323], [8.783, 0.097, 5.852], [1.663, 5.791, 7.462], [5.305, 1.824, 5.967], [8.671, 5.586, 5.793], [5.785, 4.603, 6.026], [3.896, 6.627, 10.483], [5.21, 7.256, 4.644], [9.999, 7.288, 3.317], [0.456, 4.205, 5.284], [3.547, 1.854, 0.463], [0.694, 0.82, 1.704], [0.829, 5.977, 10.203], [10.399, 1.776, 4.245], [7.835, 7.723, 9.6], [6.889, 6.192, 2.366], [1.717, 2.12, 5.88], [3.261, 7.869, 6.182], [5.012, 9.627, 3.62], [9.053, 8.354, 6.647], [7.433, 4.018, 3.845], [3.397, 4.086, 6.375], [8.596, 2.761, 9.425], [3.47, 10.578, 5.532], [9.786, 6.317, 8.209], [10.227, 3.718, 7.535], [6.631, 7.101, 6.906]], "Ti": [[4.628, 9.061, 5.377], [10.5, 2.57, 5.997], [4.813, 3.162, 7.164], [3.501, 6.088, 1.506], [1.714, 7.801, 7.138], [6.116, 7.671, 2.898], [3.073, 2.434, 9.443], [0.144, 2.352, 2.465], [7.995, 7.372, 5.716], [6.876, 3.437, 9.455], [8.948, 8.514, 2.497], [2.284, 3.714, 4.884], [3.355, 9.466, 2.33], [10.543, 5.482, 6.866], [3.604, 8.788, 9.721], [7.527, 4.112, 5.561], [8.49, 1.792, 0.526], [6.094, 6.769, 8.569], [8.693, 0.864, 4.107], [5.324, 1.088, 0.683], [0.529, 4.964, 1.102]]}}, "run_times": ["melt and quench on the learned potential PET-MAD-S 1.6 (with VASP's single points, to correct its pressure), 6 runs (99 to 102 atoms): 6,796 to 10,091 s each on 4 vCPUs (AMD EPYC, Intel Xeon).", "r²SCAN+rVV10 relaxation in VASP, 6 runs (99 to 102 atoms): 483 to 1,843 s each on 16 vCPUs (AMD EPYC, Intel Xeon).", "r²SCAN response to a field in VASP, 4 runs (102 atoms): 914 to 2,208 s each on 16 vCPUs (AMD EPYC, Intel Xeon).", "r²SCAN+rVV10 force constants in VASP, 4 runs (102 atoms): 738 to 1,289 s each on 16 vCPUs (AMD EPYC, Intel Xeon).", "r²SCAN+rVV10 elastic constants in VASP, 6 runs (99 to 102 atoms): 1,223 to 3,535 s each on 16 vCPUs (AMD EPYC, Intel Xeon).", "HSE06 levels in VASP, 4 runs (102 atoms): 169 to 310 s each on 16 vCPUs (AMD EPYC, Intel Xeon).", "r²SCAN optical spectrum in VASP, 4 runs (102 atoms): 842 to 1,036 s each on 16 vCPUs (AMD EPYC, Intel Xeon)."]}